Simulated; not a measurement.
{"formula": "Rb3Tl3SrBr8", "space_group": "R-3m", "property": "refractive index and optical absorption", "method": {"name": "r²SCAN+rVV10 by independent particles, moved to HSE06's gap, without excitons, local fields, phonons or spin–orbit coupling", "program": "dft", "known_error": "In our tests on 54 crystals with direct gaps over 1.2 eV, it missed the refractive index measured below the gap by 3% on average, while Abbe numbers were about a quarter too high, and absorption near the edge was often only half the measured."}, "notes": ["If p, d or f levels of Tl form a band edge, spin–orbit coupling mixes them, which can shrink the spread between polarisations.", "The onsets share the error of HSE06's gap. In our tests on ten halides of Tl or Pb, HSE06 without spin–orbit coupling missed the measured gap by 0.3 eV on average, either way.", "In our tests on five halides of Tl or Pb, HSE06's gap with the coupling was 0.4 to 1.0 eV narrower than the measured one.", "Coordinates of k are in the reciprocal axes of the conventional cell.", "The remaining notes are on the crystal's structure and ground state.", "Without spin–orbit coupling, the gap in r²SCAN+rVV10 of a halide of Tl or Pb is typically about 10% too narrow.", "With spin–orbit coupling a gap in r²SCAN+rVV10 is usually too narrow, so it needn't be nearer the real one than the gap without."], "caution": "Some of these results are doubtful; see the notes after them.", "values": {"refractive_index_at_long_wavelengths": 1.79, "electronic_permittivity": 3.21, "refractive_index_at_589_nm": 1.84, "refractive_index_at_589_nm_by_polarisation": {"across c": 1.85, "along c": 1.83}, "birefringence_at_long_wavelengths": 0.017, "birefringence_at_589_nm": 0.02, "abbe_number": 24, "onset_of_direct_absorption_at_1_per_μm_eV": 4.68, "onset_above_band_gap_eV": 0.23, "onset_of_direct_absorption_at_10_per_μm_eV": 5.16, "direct_absorption_at_589_nm_per_μm": 0, "efficiency_of_an_ideal_solar_cell_0.5_μm_thick_by_direct_absorption_percent": 0.0}, "structure": {"cell": {"a": 9.384, "c": 23.75}, "sites": [["Rb", "9d", 0.5, 0, 0.5], ["Tl", "9e", 0.5, 0, 0], ["Sr", "3a", 0, 0, 0], ["Br", "6c", 0, 0, 0.2522], ["Br", "18h", 0.1531, 0.8469, 0.0741]], "relaxed_in": "r²SCAN+rVV10", "starting_structure": "a calculated one from the Alexandria database"}, "ground_state": {"method": "r²SCAN+rVV10", "program": "dft", "energy_above_hull_meV_per_atom": 40, "magnetic_order": "none"}, "notes_on_the_results": {"notes": ["Every transition is moved up by 0.52 eV, which makes the least direct gap 4.61 eV, as in HSE06. The band gap in HSE06 is 4.44 eV, and without phonons nothing is absorbed between the two.", "The transition across r²SCAN+rVV10's least direct gap, at the zone-boundary point k = (0, 0, 1.5), is allowed: its Kane energy 2|p|²/m is 1.24 eV, as a mean over polarisations (0.00 across c and 3.7 along c).", "Some polarisation reaches 1 per μm at 4.62 eV, and at 4.82 eV all of them do, a spread of 0.20 eV. By axis, it is first reached at 4.82 eV across c and 4.62 eV along c.", "Up to 12 eV, the mean ε₂, smoothed by 0.1 eV, has peaks of 6.5 at 6.3 eV, 4.4 at 7.5 eV and 3.0 at 9.4 eV.", "Spin–orbit coupling, which is left out, narrows the least direct gap by 0.25 eV, and may move the onsets by as much."]}, "run_times": {"this_property": ["HSE06 single point (15 atoms, 2×2×2 k-mesh): 8 s on 16 vCPUs (AMD EPYC).", "r²SCAN+rVV10 single point with independent-particle optics (15 atoms, 3×3×3 k-mesh, 172 bands, k·p interpolation between the k-points): 91 s on 4 vCPUs (Intel Xeon).", "r²SCAN+rVV10 single point with independent-particle optics (15 atoms, 3×3×3 k-mesh, 1 k-point for the optics, 51 empty bands): 47 s on 4 vCPUs (Intel Xeon).", "Together these used 11 vCPU-minutes."]}}